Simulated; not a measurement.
{"defect": "F in place of O", "place": "1.9 Å from the electrode's outer plane at interface 1", "stack": "amorphous ZrO₂ between TiN(001) electrodes with 5.2 more O per nm²", "series": ["F in place of O, in a stack of amorphous ZrO₂ between TiN(001) electrodes with 5.2 more O per nm², by its depth", "Impurities in place of O at interface 1, in a stack of amorphous ZrO₂ between TiN(001) electrodes with 5.2 more O per nm², by the element", "F in place of O at the interface, for amorphous ZrO₂ between electrodes, by the electrode"], "model": "The clean cell has 298 atoms and an area of 116 Å², with sides of 10.8 and 10.8 Å. It repeats the electrode and the oxide with no vacuum, so it's a shorted capacitor with two interfaces, whose outer planes of metal are 19.7 Å apart. The electrode is 5 atomic planes of rock-salt TiN(001). It has r²SCAN's lattice. The oxide has 6 O atoms beyond its formula for each interface. So thin a glass lies partly in layers along the electrodes. The learned potential PET-MAD melted the oxide and cooled it over 19 ps to its bulk's density, with springs that kept the electrode whole and the layers from mixing. r²SCAN took the lowest of 3 such stacks, tried 28 local disturbances on it (none of the last round lowered it by over 0.06 eV), and relaxed its atoms and period. It is one model, and a real interface has many structures. A barrier comes from a straight line through the oxide's inner potentials, extended towards the metal, though in a glass they can bend. ", "method": "Plane-wave PAW DFT, with waves that fade out about a cutoff of 510 eV and end at 561, a shifted 2×2×1 k-mesh and 0.2 eV of Gaussian smearing, extrapolated to none. The meta-GGA r²SCAN relaxed all the atoms. The screened hybrid HSE06, the meta-GGA LAK and the GGA PBEsol are single points on its structures. Each functional's last run had a search for lower electronic states, and a free spin unless a note says otherwise. A hybrid gives the oxide the widest gap of these, and is the least suited to the metal. The learned potential PET-MAD relaxed 14 starts at this site. r²SCAN relaxed 1 of the resulting forms. Before r²SCAN's lowest form was chosen, another learned potential relaxed 64 distortions of the best so far, which gave no new form to try. The lattice is the clean stack's. Every formation energy includes r²SCAN's step to a 4×4×1 mesh, which is +0.06 eV. The oxide's band edges are its bulk's in the same functional, lined up by the potential at its inner atoms. A glass's lie in the tails of its bands. The cell is neutral, so any charge on the defect comes from the electrodes, whose Fermi level sets it. Every value is for this cell's 8.6 × 10¹³ defects per cm², with no correction to a lone defect. Inside the oxide that density favours smaller charges, lowers a positive defect's levels and raises a negative one's. No value has vibrations or temperature.", "known_errors": "Against 10 measured barriers for electrons, in stacks with stoichiometric interfaces, HSE06 was 1.34 eV off on average (42% of their size), mostly too low. That failed our check, as it did no better between like cases than predicting no change. Against 8 measured barriers for electrons, in stacks with oxidised interfaces, HSE06 was 0.80 eV off on average (25% of their size), mostly too low. That failed our check, as it did no better between like cases than predicting no change. A defect's shift of the barrier had the measured sign in 9 of 9 cases in HSE06, as a median over sites, though 7 of those medians were under 0.1 eV. No formation energy or size of a shift was checked. Where this model's barriers differ from a real gate's, a defect inside the oxide can take another charge there, and its energy differs by about its charge times that. In r²SCAN, doubling the cell's area (at one k-point) lowered the formation energies of charged defects inside the oxide by 0.07 to 0.21 eV in HfO₂ (four cases, averaging 3.5% of their mean size) and by 0.4 to 0.5 eV in SiO₂ (three, 23%). It moved two in amorphous Al₂O₃ by −0.1 and +0.7 eV, the second of which had rebuilt the small cell's glass, and two at an interface by up to 0.06 eV. A harder search, from other random starts, agreed within 0.02 eV in 22 of 23 sampled cases, and lowered one O vacancy in a glass by 1.4 eV (23%). Both used only PET-MAD. Further starts from another learned potential lowered 5 of 50 cases by over 0.1 eV, by a median of 0.4 eV (19%) and up to 4.8, and the method says whether this case had those. No search annealed, so a lower form can still be missed, above all in a glass.", "conventions": "A formation energy exchanges atoms with F₂ molecules and O₂ molecules. Edges and peaks count from the Fermi level, and the near atoms' places from the defect, with z rising through the oxide from interface 1 to 2. The barrier runs from the Fermi level to the oxide's conduction edge. The bands' shift fades towards a far electrode because the two are shorted. The barrier's shift follows that of the bands back to the nearer interface, and a positive one raises the electrode's effective work function. A peak is one in the density of Kohn–Sham states on the oxide's atoms near the defect, between −5 and +2.8 eV, and isn't a charge transition level. An orbital of both spins that lay wholly on those atoms would count as two states.", "the_site_in_the_clean_stack_in_r²SCAN": [{"atom": "O202", "bonds_angstrom": ["Ti 1.87", "Zr 2.12", "Zr 2.19"], "bader_charge": -1.25}], "formation_energy_eV": {"HSE06": -0.32, "LAK": -0.4, "r²SCAN": -0.38, "PBEsol": -0.34}, "electron_barrier_of_the_clean_interface_eV": {"HSE06": 2.13, "LAK": 1.77, "r²SCAN": 1.78, "PBEsol": 1.55}, "shift_of_that_barrier_eV": {"HSE06": -0.15, "LAK": -0.14, "r²SCAN": -0.13, "PBEsol": -0.12}, "agreement_of_the_functionals": {"formation_energy": "the same sign in all, with a spread of 0.08 eV, or 22% of its mean size", "shift_of_the_barrier": "the same sign in all, with a spread of 0.03 eV, or 22% of its mean size"}, "relaxed_structure": {"r²SCAN": {"bonds_angstrom": {"F299": {"Ti125": 2.1, "Zr258": 2.24, "Zr170": 2.29}}, "largest_move_of_a_host_atom_angstrom": {"within 5 Å": 0.23, "beyond": 0.06}, "near_atoms_angstrom": {"F299": [0.0, 0.0, 0.0], "Ti125": [0.09, 0.09, -2.1], "Zr258": [-2.07, -0.41, 0.75], "Zr170": [1.36, -0.54, 1.76], "O176": [-0.72, -1.29, 2.09], "O211": [0.38, 1.39, 2.34], "O291": [-2.32, 1.56, 0.01], "N122": [-2.02, -0.36, -1.98], "O288": [2.58, -1.34, 0.04], "N121": [0.51, -1.99, -2.07], "O287": [-1.77, -2.41, -0.07], "N114": [-0.34, 2.15, -2.07], "N113": [2.13, 0.48, -2.1], "O252": [1.84, 2.57, 0.0], "Ti124": [2.5, -1.54, -1.78], "Ti129": [-1.58, -2.42, -1.91], "Ti126": [-2.45, 1.75, -1.85]}}}, "electrons": {"HSE06": {"oxide_edges_nearest_the_defect_in_the_clean_stack_eV": {"valence": -2.93, "conduction": 2.13}, "those_edges_as_the_layer_of_defects_shifts_them_eV": {"valence": -3.03, "conduction": 2.03}, "peaks_that_it_adds_in_that_gap": "none found", "bader_electrons_gained_by_the_electrode": 0.36, "bader_charges": {"F299": -0.81, "Ti125": 2.03, "Zr258": 2.73, "Zr170": 2.72}, "their_changes_from_the_clean_stack": {"Ti125": -0.08, "Zr258": 0.01, "Zr170": 0.0}, "spin_on_the_near_atoms_muB": 0.0, "shift_of_the_oxide's_bands_eV_by_distance_from_that_interface": {"5 Å": -0.11, "7 Å": -0.11, "10 Å": -0.1, "13 Å": -0.09, "16 Å": -0.07}}, "LAK": {"oxide_edges_nearest_the_defect_in_the_clean_stack_eV": {"valence": -2.32, "conduction": 1.77}, "those_edges_as_the_layer_of_defects_shifts_them_eV": {"valence": -2.42, "conduction": 1.68}, "peaks_that_it_adds_in_that_gap": "none found", "bader_electrons_gained_by_the_electrode": 0.35, "bader_charges": {"F299": -0.81, "Ti125": 2.04, "Zr258": 2.71, "Zr170": 2.71}, "their_changes_from_the_clean_stack": {"Ti125": -0.07, "Zr258": 0.01, "Zr170": -0.01}, "spin_on_the_near_atoms_muB": 0.0, "shift_of_the_oxide's_bands_eV_by_distance_from_that_interface": {"5 Å": -0.09, "7 Å": -0.1, "10 Å": -0.09, "13 Å": -0.08, "16 Å": -0.06}}, "r²SCAN": {"oxide_edges_nearest_the_defect_in_the_clean_stack_eV": {"valence": -2.21, "conduction": 1.78}, "those_edges_as_the_layer_of_defects_shifts_them_eV": {"valence": -2.3, "conduction": 1.69}, "peaks_that_it_adds_in_that_gap": "none found", "bader_electrons_gained_by_the_electrode": 0.34, "bader_charges": {"F299": -0.8, "Ti125": 1.97, "Zr258": 2.68, "Zr170": 2.67}, "their_changes_from_the_clean_stack": {"Ti125": -0.07, "Zr258": 0.01, "Zr170": 0.0}, "spin_on_the_near_atoms_muB": 0.0, "shift_of_the_oxide's_bands_eV_by_distance_from_that_interface": {"5 Å": -0.09, "7 Å": -0.1, "10 Å": -0.09, "13 Å": -0.08, "16 Å": -0.06}}, "PBEsol": {"oxide_edges_nearest_the_defect_in_the_clean_stack_eV": {"valence": -1.93, "conduction": 1.55}, "those_edges_as_the_layer_of_defects_shifts_them_eV": {"valence": -2.01, "conduction": 1.47}, "peaks_that_it_adds_in_that_gap": "none found", "bader_electrons_gained_by_the_electrode": 0.31, "bader_charges": {"F299": -0.78, "Ti125": 1.86, "Zr258": 2.57, "Zr170": 2.56}, "their_changes_from_the_clean_stack": {"Ti125": -0.07, "Zr258": 0.01, "Zr170": 0.0}, "spin_on_the_near_atoms_muB": 0.0, "shift_of_the_oxide's_bands_eV_by_distance_from_that_interface": {"5 Å": -0.08, "7 Å": -0.09, "10 Å": -0.08, "13 Å": -0.07, "16 Å": -0.05}}}, "run_times": ["search of the defect's forms with the learned potential PET-MAD (298 atoms): 232 s on 16 vCPUs (AMD EPYC).", "relaxation with r²SCAN, 2 runs (298 atoms): 122 to 257 s each on 16 vCPUs (AMD EPYC).", "single point with r²SCAN, 4 runs (298 atoms): 236 to 1,741 s each on 32 vCPUs (AMD EPYC, Intel Xeon).", "relaxations with a learned potential, and not DFT (298 atoms): 13 s on one shared H100.", "single point with HSE06, 2 runs (298 atoms): 178 to 185 s each on one H200.", "single point with LAK, 2 runs (298 atoms): 547 to 1,787 s each on 32 vCPUs (AMD EPYC, Intel Xeon).", "single point with PBEsol, 2 runs (298 atoms): 448 to 599 s each on 32 vCPUs (AMD EPYC, Intel Xeon)."]}